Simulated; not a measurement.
{"formula": "Mg2IrIn", "space_group": "I-4m2", "property": "plasma frequency and Fermi velocity", "method": {"name": "r²SCAN", "program": "The DFT code and BoltzTraP2 26.3.1", "known_error": "In our tests on 28 metals, its plasma frequencies missed the measured ones by 13% in the median and were mostly too high, most of all in the magnets Fe and FeSn, at 1.7 and 2.6 times the measured."}, "notes": ["BoltzTraP2 interpolated the bands from 278 irreducible k-points. The sums over the Fermi surface are at 300 K, without spin–orbit coupling. The plasma frequency is Drude's, unscreened. All electrons are taken to have one mean free path λ, which isn't calculated. Correlations that make electrons heavier are left out."], "caution": "The crystal's structure or ground state is in some doubt; see the notes after the results.", "values": {"plasma_frequency_eV": 5.17, "rms_fermi_velocity_1e5_m_per_s": 7.25, "resistivity_times_mean_free_path_1e-16_ohm_m2": 13.7, "lowest_plasma_frequency_eV": 4.45, "highest_plasma_frequency_eV": 5.49, "resistivity_times_mean_free_path_along_best_axis_1e-16_ohm_m2": 12.7, "resistivity_times_mean_free_path_along_worst_axis_1e-16_ohm_m2": 16.0}, "structure": {"cell": {"a": 4.11, "c": 8.219}, "sites": [["Mg", "2a", 0, 0, 0], ["Mg", "2c", 0, 0.5, 0.25], ["Ir", "2b", 0, 0, 0.5], ["In", "2d", 0, 0.5, 0.75]], "relaxed_in": "r²SCAN", "starting_structure": "a calculated one from the Alexandria database"}, "ground_state": {"method": "r²SCAN", "program": "dft", "energy_above_hull_meV_per_atom": 63, "magnetic_order": "none"}, "notes_on_the_results": {"notes": ["The plasma frequency is 5.49 eV in the ab plane and 4.45 along c, with a root mean square of 5.17. On their own k-mesh, these sums have 0.34 states per eV and atom at the Fermi level.", "The resistivity times λ is 12.7 × 10⁻¹⁶ Ω m² in the ab plane and 16.0 along c, with a harmonic mean of 13.7.", "The remaining notes are on the crystal's structure and ground state.", "The crystal lies 63 meV per atom above another structure of this formula, one from OQMD in space group P6_3/mmc."]}, "run_times": {"this_property": ["r²SCAN single point with band energies, 3 runs (4 atoms, 600 k-points): from 6 s (bands at 105 k-points) to 21 s (bands at 278 k-points) on 4 vCPUs, summing to 40 s.", "BoltzTraP2, band interpolation and Boltzmann transport, 2 runs (4 atoms, 3 bands): 8 s (105 irreducible k-points) and 8 s (278 irreducible k-points) on 4 vCPUs (Intel Xeon).", "Together these used 3.7 vCPU-minutes."]}}